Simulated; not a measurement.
{"fragment": "Ru(acac)2(CO)2", "formula": "RuC12H14O6", "covered_by": "acac*, 2 in the cell, or 1.3 a nm²", "abbreviations": {"acac": "acetylacetonate, C5H7O2"}, "face": "Ru(0001)", "about": "Part of a network of reactions for the thermal atomic layer deposition of Ru on itself. The slab was cut from the crystal at rev-vdW-DF2's lattice (a = 2.711, c = 4.276 Å), and is 6.4 Å thick, with its lowest 50% of atoms held. In rev-vdW-DF2's tests of this slab with Cl, CO and an adatom, a finer k-mesh than the energies' moved an energy of adsorption by up to 0.01 eV (0.5%), a wider cell (where the site was the same) by 0.01 eV (0.6%), and more held layers by 0.07 eV (3.3%), where the percentages are of those energies' mean size.", "method": "Plane-wave PAW DFT in our DFT code. rev-vdW-DF2 made the structures and vibrations, from starts that learned potentials proposed, and r²SCAN+rVV10, optB88-vdW and RPBE are single points on those structures. optB88-vdW is close kin to rev-vdW-DF2, so their agreement shows little. RPBE has no dispersion, so it binds large fragments too weakly, to the slab and to each other. A star marks what is adsorbed. Energies are electronic, with no zero-point energy unless they say so. PET-MAD ran with D3 dispersion. The slab is Ru100, with its lowest 50 atoms held, in a cell of 1.59 nm² by 27.5 Å, with a dipole correction. Its k-mesh is 2×2 shifted for structures and 3×3 shifted for energies, which are extrapolated from a Gaussian smearing of 0.2 eV. Each energy had a search for lower electronic states. rev-vdW-DF2's also tested for a magnet, and the other methods have spin only where it found one. In a bond or a structure the slab's atoms are marked (s) and the layer's (l), and z is from the slab's highest atom under the layer alone. Atoms count as bonded within 1.22 times the sum of their covalent radii plus 0.1 Å, and hollows of different stacking aren't told apart. Wavenumbers are with the slab held still, so by the reduced mass the stretch of a bond to one of its atoms is too low, by up to about half where that atom is much the lighter. The layer is held still too, so the stretch of a heavy atom's bond to one of its light atoms can be several times too low. The layer's copies are spectators, and whatever the equation names is added to them. Every structure has that same count, which stay whole on the slab but are arranged anew, and its energy is taken against the layer alone, as its own search arranged it, which needn't be the lowest way. What is added can squeeze the spectators into the rest of a small cell, which can cost more than on a wide face at this coverage. Only a metal atom that is added, bare or in a complex, may bond to spectators, and not if one of its ligands is their like. Any other bond to one counts as another species, and so as another step. Whether such a layer would form, or last at a process's temperature, isn't tested here.", "the_layer_alone_in_rev-vdW-DF2": {"copies_by_their_bonds": {"C to 1 Ru (×2); C to 2 Ru; O to 2 Ru (×2)": 2}}, "known_errors": ["Against 9 binding energies of H, O and small molecules on Ru, Rh and Ir, derived from measurements, the mean absolute error was 0.33 eV (29% of the mean size) in rev-vdW-DF2, 0.49 (43%) in r²SCAN+rVV10, 0.33 (29%) in optB88-vdW and 0.29 (25%) in RPBE. In rev-vdW-DF2, all of them were too strong. RPBE's error is mostly that of NH₃ and two alkanes, which it binds too weakly or not at all. In rev-vdW-DF2, 7 differences between them of over 0.2 eV (0.61 on average) were 25% off, and 100% had the right sign. So rev-vdW-DF2 missed our pass mark (0.2 eV and 25%, with differences under 50% off and 85% right in sign). Trends between faces are barely tested. No measured case had a halogen, a precursor or a large ligand, or was on Mo or a compound.", "In all 26 whole reactions that were checked against tabulated enthalpies (of metal halides, carbonyls and RuO₄), all four methods put the way from the gaseous precursor to the film too far uphill, by a mean 1.6 to 1.9 eV a molecule (47% to 57% of the mean size). Their spread doesn't show this error, and how it's shared among the steps is unknown.", "That check is of clean faces. Among spectators only two values were checked, water's binding among O on Ru and CO's barrier to burning among O on Rh (with 0.44 of a layer, against the measured 0.5), and the mean absolute error was 0.18 eV (20% of the mean size) in rev-vdW-DF2, 0.33 (37%) in r²SCAN+rVV10, 0.18 (21%) in optB88-vdW and 0.27 (30%) in RPBE. These are too few for a pass.", "A lower arrangement may exist. A fragment that is no step's reactant has seldom had such a start.", "Of 161 random states and tops on covered faces, a search twice as long from another seed found one lower by over 0.1 eV for 29 (18%), by 1.12 eV at most, and only a higher one for 25. It found one for 1 of the 2 that had none.", "In 14 random cases with no spin in the narrower cells, VASP's r²SCAN+rVV10 gave the saddles' heights over their two ends within 0.008 eV of this program's on average (1.0% of their mean size), and 0.04 eV at worst."], "search": "The learned potential PET-MAD relaxed 56 starts, and then 72 changes to the lowest. The starts brought the free molecule down onto the layer or into a hole in it, or took its poses from the clean face, so a lower form may lie behind a barrier. Another learned potential relaxed the lowest again. DFT relaxed 4 of the proposed structures.", "reaction": "Ru(acac)2(CO)2(g) → Ru(acac)2(CO)2*", "its_energy_eV": {"covered": {"rev-vdW-DF2": -2.91, "r²SCAN+rVV10": -3.55, "optB88-vdW": -2.96, "RPBE": 0.96, "range": "4.51 eV, 174% of their mean size (0.64 eV without RPBE)", "signs": "differ, but only by RPBE's"}, "clean": {"rev-vdW-DF2": -2.88, "r²SCAN+rVV10": -3.7, "optB88-vdW": -2.76, "RPBE": 0.52}}, "rise_from_the_clean_face_eV": {"rev-vdW-DF2": -0.03, "r²SCAN+rVV10": 0.15, "optB88-vdW": -0.2, "RPBE": 0.44, "range": "0.64 eV, 312% of their mean size (0.35 eV without RPBE)", "signs": "differ"}, "entrance": "PET-MAD pressed the molecule through the layer onto the slab and lifted it off in several ways, and DFT relaxed only the highest point of the lowest one or two, with the height of its centre held and springs that keep its bonds from stretching far, which can raise it. A point whose layer then moved by over 0.8 Å is passed over, so the easiest way in may be lower. It lay 3.5 Å from the slab, and at -0.38 eV against the free molecule in rev-vdW-DF2. So no clear barrier over the gas was seen, but the potential may hide one further in.", "in_rev-vdW-DF2": {"bonded": "Ru to 2 Ru; C to 1 Ru (×3); O to 1 Ru (×3); C to 3 Ru", "bonded_on_the_clean_face": "Ru to 1 Ru; O to 1 Ru (×3); C to 1 Ru (×2); H to 1 Ru; C to 2 Ru", "bonds_to_the_slab_Å": {"Ru1–Ru(s)": [2.95, 3.14], "C6–Ru(s)": [2.26], "O7–Ru(s)": [2.1], "C8–Ru(s)": [2.28], "C10–Ru(s)": [2.22], "O15–Ru(s)": [2.1], "C32–Ru(s)": [2.04, 2.11, 2.43], "O33–Ru(s)": [2.14]}, "own_bonds_Å": {"C2–C6": 1.51, "Ru1–O7": 2.13, "C6–O7": 1.39, "C6–C8": 1.43, "C8–C10": 1.47, "C10–C11": 1.51, "Ru1–O15": 2.17, "C10–O15": 1.42, "C16–C20": 1.51, "Ru1–O21": 2.09, "C20–O21": 1.28, "C20–C22": 1.4, "C22–C24": 1.4, "C24–C25": 1.51, "Ru1–O29": 2.08, "C24–O29": 1.28, "Ru1–C30": 1.83, "C30–O31": 1.16, "Ru1–C32": 2.13, "C32–O33": 1.28}, "bader_charge_e": -1.43, "bader_charges_e": {"Ru1": 1.21, "C2": 0.03, "C6": 0.43, "O7": -1.02, "C8": -0.11, "C10": 0.37, "C11": 0.03, "O15": -1.03, "C16": 0.02, "C20": 0.76, "O21": -1.09, "C22": -0.06, "C24": 0.75, "C25": 0.02, "O29": -1.07, "C30": 0.93, "O31": -1.13, "C32": 0.3, "O33": -1.06}, "work_function_eV": {"the_layer_alone": 4.42, "with_it": 3.76}, "wavenumbers_cm-1": "43 54 60 72 75 84 88 93 100 109 112 159 173 179 190 202 207 228 237 244 252 258 264 267 274 295 299 363 370 380 388 397 425 428 435 489 516 530 533 539 551 562 582 590 647 656 663 769 785 809 854 930 932 936 990 1002 1002 1004 1009 1016 1017 1042 1132 1184 1186 1240 1244 1258 1343 1344 1345 1346 1381 1395 1399 1412 1419 1421 1425 1428 1430 1450 1513 1550 1950 2806 2918 2927 2950 2956 2998 3007 3016 3026 3037 3041 3050 3053 3116", "to_the_nearest_spectators_Å": ["H5–H(l) 2.12", "O33–H(l) 2.28"], "structure_Å": "Ru1 0.00 0.00 2.62; C2 1.90 3.69 2.75; H3 1.46 3.56 3.75; H4 2.93 4.07 2.83; H5 1.28 4.46 2.23; C6 1.85 2.37 2.03; O7 0.54 1.93 1.90; C8 3.02 1.54 2.06; H9 3.89 2.03 2.51; C10 3.14 0.08 1.98; C11 3.93 -0.58 3.08; H12 4.10 -1.64 2.86; H13 3.37 -0.50 4.03; H14 4.91 -0.10 3.20; O15 1.91 -0.59 1.77; C16 1.88 1.26 6.37; H17 1.34 2.22 6.42; H18 2.89 1.48 6.00; H19 1.94 0.82 7.37; C20 1.18 0.35 5.39; O21 1.09 0.82 4.20; C22 0.72 -0.91 5.80; H23 0.85 -1.17 6.85; C24 0.19 -1.89 4.96; C25 -0.14 -3.25 5.52; H26 -1.22 -3.43 5.41; H27 0.38 -4.03 4.95; H28 0.14 -3.34 6.58; O29 -0.06 -1.78 3.70; C30 -1.61 0.59 3.28; O31 -2.60 0.98 3.74; C32 -1.07 -1.38 1.40; O33 -2.03 -2.07 1.90; Ru(s) -1.31 0.06 -0.03; Ru(s) 1.41 -0.06 -0.19; Ru(s) 2.75 2.36 -0.05; Ru(s) 0.05 2.34 -0.10; Ru(s) 4.03 0.01 -0.05; Ru(s) -2.69 -2.38 -0.10; Ru(s) 0.05 -2.36 -0.09; H(l) 0.23 5.99 3.25; H(l) -2.39 -4.01 3.03"}, "run_times": ["a search for a fragment's layers with the learned potential PET-MAD (226 atoms): 8,138 s on 16 vCPUs (AMD EPYC).", "anneals by molecular dynamics, and relaxations with a learned potential, and not DFT (128 atoms): 117 s on one shared H100.", "relaxations with a learned potential, and not DFT, 2 runs (128 to 161 atoms): 2 to 3 s each on one shared H100.", "rev-vdW-DF2 relaxation of a slab in our DFT code, 8 runs (128 to 161 atoms): 209 to 1,102 s each on 16 vCPUs (AMD EPYC, Intel Xeon).", "rev-vdW-DF2 single point on a slab in our DFT code, with a search for lower electronic states, 3 runs (128 atoms): 76 to 929 s each on 16 vCPUs (AMD EPYC, Intel Xeon).", "a search for a fragment's poses with the learned potential PET-MAD (133 atoms): 1,183 s on 16 vCPUs (AMD EPYC).", "a search for a fragment's poses among spectators with the learned potential PET-MAD (161 atoms): 3,833 s on 16 vCPUs (Intel Xeon).", "r²SCAN+rVV10 single point on a slab in our DFT code, with a search for lower electronic states, 4 runs (128 to 161 atoms): 455 to 1,629 s each on 16 vCPUs (AMD EPYC, Intel Xeon).", "optB88-vdW single point on a slab in our DFT code, with a search for lower electronic states, 4 runs (128 to 161 atoms): 130 to 237 s each on 16 vCPUs (AMD EPYC).", "RPBE single point on a slab in our DFT code, with a search for lower electronic states, 4 runs (128 to 161 atoms): 120 to 224 s each on 16 vCPUs (AMD EPYC, Intel Xeon).", "a run of our DFT code that needed more memory, 3 runs (128 to 161 atoms): 324 to 764 s each on 16 vCPUs (Intel Xeon).", "rev-vdW-DF2 single point on a slab in our DFT code, with a search for lower electronic states, 3 runs (128 to 161 atoms): 535 to 597 s each on 32 vCPUs (AMD EPYC, Intel Xeon).", "rev-vdW-DF2 force constants of an adsorbate by finite differences in our DFT code, 6 runs (161 atoms): 1,476 to 5,111 s each on 16 vCPUs (AMD EPYC, Intel Xeon).", "rev-vdW-DF2 relaxation with a molecule's height held in our DFT code, with the learned potential PET-MAD choosing the steps, 2 runs (161 atoms): 1,084 to 1,951 s each on 16 vCPUs (Intel Xeon)."]}